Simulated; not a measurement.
{"formula": "TiAl", "space_group": "P4/mmm", "property": "dilute substitutional solute", "of": {"solute": "Au"}, "method": {"name": "r²SCAN supercell, relaxed in a fixed cell and corrected for its strain", "program": "dft", "known_error": "In pure non-magnetic metals, plain r²SCAN missed 22 measured heats of solution by 0.13 eV on average and up to 0.5, 32 changes of volume by 0.6 Å³ and up to 3.8, with transition metals' the worst, and 18 bindings with a vacancy by 0.07 eV and up to 0.2, and all three heats at saturation were 0.3 to 0.7 eV too high; no compound was checked; no magnet was checked in this functional."}, "notes": ["Those differ slightly, which adds to the error of any difference between the runs, and can by itself fail a check.", "One atom of Au took the place of one of Al or Ti in an antiferromagnetic supercell of 48 atoms that repeats every 9.4 Å, and the atoms were relaxed in the fixed cell. Each of two unlike sites was calculated.", "No site between the atoms was calculated. Each relaxation kept its starting symmetry, so a lower form with less would have been missed. Zero-point motion and the entropy of vibrations are left out."], "caution": "The crystal's structure or ground state is in some doubt; see the notes after the results.", "values": {"replaces": "Al", "heat_of_solution_from_its_element_eV": -1.01, "chemical_potential_of_the_replaced_atom_for_that_heat_from_its_element_eV": -0.74, "heat_of_solution_at_saturation_eV": 0.14, "change_of_volume_Å3_per_solute_atom": 1.2}, "structure": {"cell": {"a": 2.81, "c": 4.075}, "sites": [["Ti", "1a", 0, 0, 0], ["Al", "1d", 0.5, 0.5, 0.5]], "relaxed_in": "r²SCAN", "starting_structure": "a calculated one from the Materials Project"}, "ground_state": {"method": "r²SCAN", "program": "dft", "energy_above_hull_meV_per_atom": 0, "magnetic_order": "antiferromagnetic", "kind_of_order_is_decided_in_this_method": false}, "notes_on_the_results": {"notes": ["Its heat of solution on Al is −1.01 eV, counted from fcc Au (space group Fm-3m), so dissolving it gives off heat. That is for the growth of the host that favours the solute most, with a chemical potential, counted from the element at 0 K, of −0.74 eV for Al, in equilibrium with solid Ti₃Al from the Materials Project. It would be −0.10 eV on Ti, in the growth that favours each. So those differences aren't site preferences. In a growth in which the host is poorest in Al, the Au prefers the site of Al to that of Ti by 1.14 eV. In a growth in which the host is poorest in Ti, the Au prefers the site of Al to that of Ti by 0.69 eV. At saturation the heat on Al is 0.14 eV, with chemical potentials, counted from the elements at 0 K, of −0.92 eV for Au and −0.52 eV for Al, in equilibrium with solid Ti₆AuAl₅ (structure by analogy). That heat depends on how stable solid Ti₆AuAl₅ really is, for which only a predicted structure was used. The higher that is, the less dissolves.", "Relaxing moves the nearest atoms: 4 Al by 0.05 Å inwards on average; 8 Ti by 0.04 Å outwards on average. By the cell's stress and the host's bulk modulus, each atom of Au would swell the crystal by 1.2 Å³, or 7% of a mean atom's volume. The Au has next to no moment.", "The remaining notes are on the crystal's structure and ground state.", "The magnetic order is undecided, since the lowest states are too close to rank with confidence. Only some starts reach its moments, and DFT often gives such a metal moments that the real one lacks, so this one's may not be real."]}, "run_times": {"this_property": ["Choice of a supercell: 3 s on 16 vCPUs (AMD EPYC).", "r²SCAN single point, 5 runs (spin-polarised): from 29 s (4 atoms, 2,520 k-points) to 11 min (48 atoms, 210 k-points) on 16 vCPUs (AMD EPYC), summing to 20 min.", "r²SCAN relaxation in a fixed cell, 3 runs (48 atoms, 3×3×3 k-mesh, spin-polarised, 4 steps): 85 s to 1.9 min each on 16 vCPUs (AMD EPYC), summing to 5.0 min.", "r²SCAN relaxation in a fixed cell, with its SCF unconverged (48 atoms, 3×3×3 k-mesh, spin-polarised, 2 steps): 36 min on 16 vCPUs (AMD EPYC).", "r²SCAN relaxation in a fixed cell (48 atoms, 3×3×3 k-mesh, spin-polarised, 4 steps): 23 min on 32 vCPUs (AMD EPYC).", "Together these used 28 vCPU-hours.", "Its runs, timed or not, include those on the perfect crystal, but not any shared ones behind its elements' energies and its competing phases."]}}